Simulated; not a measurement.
{"formula": "FeCu4", "space_group": "R-3m", "property": "magnetocrystalline anisotropy and orbital moments", "method": {"name": "r²SCAN with spin–orbit coupling, in the projected form, by second variation, summed by tetrahedra", "program": "dft", "known_error": "On 20 ferromagnetic metals in our tests, given their measured structures and orders, it had the measured easy direction for 16 and the anisotropy constant within a factor of two for 10, but another order can reverse its sign. r²SCAN has no unique form for spins that can tilt. On 60 random magnets with small cells, in the DFT code but with smearing, older PAW data and coarser k-meshes, the spin–orbit part in its multicollinear form, which we trust less, differed from the projected form's by a median of 21%, and had the other sign for 6. In the projected form, second variation came within 10% of self-consistent runs for 56 of the 58 of those that had both."}, "notes": ["These values belong to the calculated collinear order, which may well not be the real one, and another order would have others.", "The anisotropy is for 0 K, and includes the dipolar energy. We haven't tested the orbital moments against measurements.", "An element's sites are numbered as they come in the structure.", "The remaining notes are on the crystal's structure and ground state.", "r²SCAN puts the magnetic metals Cr, Fe and Co too low in energy beside many of their compounds, so one that has been made can seem unstable, most of all where that element is among its competing phases.", "r²SCAN can give a metal moments that are too large, or that the real one lacks, and can choose the wrong order."], "caution": "The crystal's structure or ground state is in some doubt; see the notes after the results.", "structure": {"cell": {"a": 2.533, "c": 31.297}, "sites": [["Fe", "3a", 0, 0, 0], ["Cu", "6c", 0, 0, 0.1996], ["Cu", "6c", 0, 0, 0.401]], "relaxed_in": "r²SCAN", "starting_structure": "a calculated one from the Materials Project"}, "values": {"anisotropy_constant_MJ_per_m3": 0.27, "anisotropy_energy_meV_per_magnetic_atom": 0.096, "easy_axis": "c", "direction_is_clear_of_the_k_point_error": true, "orbital_moments_μB": {"spins along c": {"Fe": 0.06, "Cu2": 0.002}, "spins along a": {"Fe": 0.046, "Cu2": 0.004}}}, "ground_state": {"method": "r²SCAN", "program": "dft", "energy_above_hull_meV_per_atom": 70, "magnetic_order": "antiferromagnetic", "kind_of_order_is_decided_in_this_method": false}, "notes_on_the_results": {"notes": ["In the calculated order, spins are parallel out to 10.13 Å, and opposed in all of the Fe–Fe pairs at 10.53 Å and in all at 10.83 Å. The real crystal's pattern can be another.", "Spin–orbit coupling is added to the collinear state by second variation. In r²SCAN the spin moments within atomic spheres are Fe ±2.92 μB.", "The easy axis is c. Spins at right angles to it, along a, cost 0.096 meV per magnetic atom more, so K = 0.266 MJ/m³, to within about 0.017 from the k-points and how they are summed.", "In meV per magnetic atom, the energy along a less that along c is made of +0.300 from spin–orbit coupling in second variation with smearing, +0.012 from removing the smearing and −0.215 from the dipolar fields between the atoms (without a sample's shape). Half the change in each element's spin–orbit energy is Fe +0.312, Cu −0.009. That splits what two elements cause together equally between them, and would add up to the first part if second order were exact.", "Orbital moments are means over a site's atoms, projected on orthogonalised (Löwdin) atomic orbitals, in second variation, and positive where parallel to the atom's spin.", "The dipolar part is summed over the spin density of the run without spin–orbit coupling. It leaves out each atom's field on itself, taking an atom to be all the points that lie nearest to it. With touching spheres as the atoms, it would be −0.214 meV per magnetic atom, in place of −0.215.", "In its projected form, r²SCAN sees the spin density only along the direction that is being tested, so a tilt of the spins away from that direction has no exchange field.", "The finest k-mesh has 3,872 points. The directions' energies are summed on it by tetrahedra, which have no smearing but converge more slowly with the k-mesh. The density, the spin and orbital moments and the elements' shares have a Gaussian smearing of 0.1 eV. The PAW data and the cutoff, of 561 eV, are the defaults of the DFT code.", "The remaining notes are on the crystal's structure and ground state.", "The magnetic order is undecided, since the lowest states are too close to rank with confidence."]}, "run_times": {"this_property": ["r²SCAN single point (10 atoms, 484 k-points, spin-polarised): 31 s on 4 vCPUs (Intel Xeon).", "NumPy and SciPy, dipolar sum over the spin density: 5 s on 4 vCPUs (Intel Xeon).", "r²SCAN single point with force-theorem magnetic anisotropy, continued from the converged state, 2 runs (10 atoms, 484 k-points, spin-polarised): 84 s and 4.7 min (3,872-point k-mesh for the non-self-consistent bands) on 4 vCPUs (Intel Xeon).", "Together these used 27 vCPU-minutes."]}}